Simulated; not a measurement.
{"formula": "Th3AgC", "space_group": "Cmcm", "property": "Bader charges", "method": {"name": "r²SCAN, with Bader's analysis of the density", "program": "our DFT code", "known_error": "In our tests on over 100 crystals, our DFT code's and VASP's mean charges of an element differed by 0.01 e in the median, and by about 0.3 e at most, in perchlorates, where our DFT code's match a calculation with all the electrons."}, "notes": ["Sites are numbered by element in the order of the structure's list, and are given only where an element's atoms differ by 0.05 e or more.", "A Bader charge is not an oxidation state: in a salt it's usually smaller, and in an alloy it also counts how the atoms share the space.", "Our own script averages the atoms' charges, and gives any maximum of the density on a bond between two like atoms of a non-metal or metalloid to those atoms.", "Electrons between the atoms, as in an electride, count as an atom's unless the density has a maximum there.", "The values leave out spin–orbit coupling."], "values": {"mean_charges_e": {"Th": 1.19, "Ag": -1.48, "C": -2.1}, "charges_of_unlike_sites_e": {"Th1": 1.15, "Th2": 1.21}, "mean_basin_volumes_Å3": {"Th": 26.9, "Ag": 28.9, "C": 15.6}}, "structure": {"cell": {"a": 3.775, "b": 12.916, "c": 10.261}, "sites": [["Th", "4c", 0, 0.052, 0.25], ["Th", "8f", 0, 0.3722, 0.0491], ["Ag", "4c", 0, 0.7519, 0.25], ["C", "4a", 0, 0, 0]], "relaxed_in": "r²SCAN", "starting_structure": "a calculated one from the Open Quantum Materials Database"}, "ground_state": {"method": "r²SCAN", "program": "our DFT code", "energy_above_hull_meV_per_atom": 0, "magnetic_order": "none"}, "run_times": {"this_property": ["Our DFT code, r²SCAN single point with Bader charges (10 atoms, 432 k-points): 18 s on 16 vCPUs (Intel Xeon)."]}}